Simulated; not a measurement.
{"formula": "FeCo2Ir", "space_group": "P4/mmm", "property": "Mössbauer parameters", "of": {"nucleus": "193Ir"}, "method": {"name": "r²SCAN", "program": "dft", "known_error": "These runs use the DFT code's usual PAW data, as the ground state did."}, "notes": ["The hyperfine field rests on the calculated magnetic order, leaves out its orbital and dipolar parts, which can be as large, and isn't given as a value. It has hardly been tested at this nucleus, and may be several times off.", "Spin–orbit coupling is left out, which can move the gradients at and beside Ir. In our tests it moved some heavy elements' by next to nothing, and Bi's in Bi₂Se₃ by over half.", "The gradients are those of the magnetic state, whose order, uneven filling of the orbitals or slight distortion can give a site a gradient or an asymmetry that the structure's symmetry forbids.", "The remaining notes are on the crystal's structure and ground state.", "r²SCAN puts the magnetic metals Cr, Fe and Co too low in energy beside many of their compounds, so one that has been made can seem unstable, most of all where that element is among its competing phases.", "The magnetic orders were compared without spin–orbit coupling, which is strong on Ir, and can change which is lowest.", "r²SCAN can give a metal moments that are too large, or that the real one lacks, and can choose the wrong order."], "caution": "The crystal's structure or ground state is in some doubt; see the notes after the results.", "values": {"sites": {"Ir": {"isomer_shift_mm_per_s": 0.52, "quadrupole_splitting_mm_per_s": 0.46, "Vzz_1e21_V_per_m2": 2.97, "asymmetry": 0, "Vzz_axis": "along c", "contact_hyperfine_field_T": null}}}, "structure": {"cell": {"a": 4.12, "c": 2.918}, "sites": [["Fe", "1a", 0, 0, 0], ["Co", "2e", 0, 0.5, 0.5], ["Ir", "1c", 0.5, 0.5, 0]], "relaxed_in": "r²SCAN", "starting_structure": "a calculated one from the Alexandria database"}, "ground_state": {"method": "r²SCAN", "program": "dft", "energy_above_hull_meV_per_atom": 40, "magnetic_order": "ferromagnetic"}, "notes_on_the_results": {"notes": ["The parameters are for atoms at rest. Velocities are for the γ ray of 73 keV. The splitting has the sign of eQVzz, for the ground level's tabulated quadrupole moment Q of +751 mb (Stone, IAEA, INDC(NDS)-0833, 2021).", "At Ir the calculation gives a contact hyperfine field of −79.2 T, counted as positive along the crystal's net spin moment.", "By Löwdin's projections in the DFT code, Ir's d orbitals hold 8.13 electrons, and dxy + dx²−y² − (dxz + dyz)/2 − dz² is +0.11, with z along the axis of Vzz. These counts move charge from anions to cations, so they compare only between sites with like neighbours, and to about 0.03 electron. A positive imbalance makes Vzz more positive, but uneven p orbitals, which aren't counted, often outweigh it.", "The isomer shift is against Ir metal, from the density at the nucleus by a straight line that is fitted to the measured shifts of 7 sites. So few sites make the known error itself unsure, and five of them are complex ions, which we calculated in salts of our own choice.", "The remaining notes are on the crystal's structure and ground state.", "The crystal's relaxation moved far from the starting structure.", "The crystal's relaxation began in space group Cmmm with 4 atoms in the primitive cell, and ended within 0.03 Å of the higher symmetry of space group P4/mmm."]}, "run_times": {"this_property": ["r²SCAN single point with electric field gradients (4 atoms, 19,494 k-points, spin-polarised): 44 s on 16 vCPUs (AMD EPYC).", "r²SCAN single point with electric field gradients on a coarser k-mesh as a check (4 atoms, 7,600 k-points, spin-polarised): 1.9 min on 16 vCPUs (Intel Xeon).", "r²SCAN single point (4 atoms, 4,096 k-points, spin-polarised): 60 s on 16 vCPUs (Intel Xeon).", "Together these used 58 vCPU-minutes."]}}